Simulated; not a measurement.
{"formula": "Li4RaAs2", "space_group": "R-3m", "property": "relaxed structure and formation energy", "method": {"name": "r²SCAN", "program": "dft", "known_error": "On compounds other than oxides and halides in our tests, it missed measured formation enthalpies by 0.06 eV per atom and volumes by 1.6% on average."}, "notes": ["A learned potential took the relaxation's first steps, and DFT finished it. No distortion of lower symmetry was looked for, except any that an order of spins or orbitals brings, so the crystal may be unstable against one.", "The values with spin–orbit coupling rest on a further run, with no atom moved. All the others leave it out.", "The hull is built from a list of measured and predicted phases of these elements, in the same method. Most of those were relaxed by a learned potential and then loosely by DFT, which in a few left the potential's cell as it was.", "A label such as Li1 counts that element's sites, in the structure's order.", "The formation energy is relative to bcc Li, bcc Ra and black As (not its usual form).", "Our list of phases has no other structure of this formula, so none was compared.", "Nearly all the compounds of Ra from which the hull is built are copies of like elements' compounds, so a missing competing phase is likelier than usual.", "Radium has no stable isotope, so this crystal is radioactive."], "structure": {"cell": {"a": 4.509, "c": 25.657}, "sites": [["Li", "6c", 0, 0, 0.1387], ["Li", "6c", 0, 0, 0.4365], ["Ra", "3a", 0, 0, 0], ["As", "6c", 0, 0, 0.2408]], "relaxed_in": "r²SCAN", "before_relaxation": {"source": "a guess, made by putting other elements into another crystal's structure, with its cell estimated from like compounds, by learned potentials and a fit to DFT's volumes", "space_group": "R-3m", "cell": {"a": 4.496, "c": 25.992}, "sites": [["Li", "6c", 0, 0, 0.1386], ["Li", "6c", 0, 0, 0.4383], ["Ra", "3a", 0, 0, 0], ["As", "6c", 0, 0, 0.2388]]}}, "values": {"formation_energy_eV_per_atom": -0.939, "energy_above_hull_meV_per_atom": 0, "cohesive_energy_eV_per_atom": 2.87, "band_gap_eV": 1.0, "gap_is_direct": false, "least_direct_gap_eV": 1.35, "density_g_per_cm3": 4.45, "volume_Å3_per_atom": 21.51, "magnetic_order": "none", "formation_energy_with_spin_orbit_eV_per_atom": -0.941, "band_gap_with_spin_orbit_eV": 0.92, "least_direct_gap_with_spin_orbit_eV": 1.28, "dimensions_of_bonding": 3, "is_polar": false, "nearest_neighbours_Å": {"Li–As": 2.62, "Ra–As": 3.52}, "neighbours": {"Li1": "4 As (1 at 2.62 and 3 at 2.86 Å) and 3 Li at 2.76 Å [LiAs₄ tetrahedron, angles 104 to 114°]", "Li2": "3 As at 2.62 Å [LiAs₃ trigonal plane]", "Ra": "6 As at 3.52 Å [RaAs₆ octahedron, angles 80 to 100°]", "As": "7 Li (4 at 2.62 and 3 at 2.86 Å) and 3 Ra at 3.52 Å"}, "shortest_distances_of_other_pairs_Å": {"Li–Ra": 3.56}, "lowest_mixture_of_other_formulas": [{"formula": "Li3As", "space_group": "P6_3/mmc", "share_of_atoms": 0.571, "formation_energy_eV_per_atom": -0.823, "structure_is_from": "the Materials Project"}, {"formula": "LiRaAs", "space_group": "P6_3/mmc", "share_of_atoms": 0.429, "formation_energy_eV_per_atom": -1.072, "structure_is_by_analogy": true}], "energy_above_that_mixture_meV_per_atom": -10}, "notes_on_the_results": {"notes": ["Through its 4 As, Li1 shares a face with 1 Ra, edges with 6 Li, and corners with 12 Li (Li–As–Li 84 to 150°) and 9 Ra. Through its 3 As, Li2 shares edges with 3 Li and 3 Ra, and corners with 12 Li (Li–As–Li 84 to 150°) and 3 Ra. Through its 6 As, Ra shares faces with 2 Li, edges with 6 Li and 6 Ra, and corners with 24 Li.", "The relaxed crystal is itself among the listed phases, one built by analogy with a form of Li₄BaAs₂.", "No moments survive from a start with parallel spins.", "The band gap is indirect, from Γ to the zone-boundary point k = (0, 0.5, 1). The least direct gap lies at Γ. Here k is in the reciprocal axes of the conventional cell.", "At its size, the gap in r²SCAN is typically 20 to 40% too narrow, by our tests, and can be under half the real one."]}, "run_times": {"relaxation_and_ground_state": ["The learned potential PET-MAD, first guess at the structure, which DFT may not use (7 atoms): 20 s on 4 vCPUs (Intel Xeon).", "r²SCAN single point, 3 runs (7 atoms): from 7 s (256 k-points) to 18 s (64 k-points, spin-polarised) on 4 vCPUs (Intel Xeon), summing to 32 s.", "r²SCAN relaxation (7 atoms, 196 k-points, 6 steps): 41 s on 4 vCPUs (Intel Xeon).", "r²SCAN single point with band energies, 2 runs (7 atoms, 196 k-points): 10 s (bands at 8 k-points) and 18 s (bands at 98 k-points) on 4 vCPUs (Intel Xeon).", "r²SCAN+SOC single point with band energies (7 atoms, 100 k-points, bands at 8 k-points): 33 s on 4 vCPUs (Intel Xeon).", "Together these used 10 vCPU-minutes."]}}